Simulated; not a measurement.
{"formula": "Ga4SiO8", "space_group": "C2/m", "property": "doping limits", "method": {"name": "r²SCAN supercells of the charged native defects, at one k-point, corrected for their size, and set against HSE06's band edges", "program": "VASP 6.6.1, with our DFT code for the band edges and the permittivity, and pydefect 0.10.1 for the correction", "known_error": "Where two crystals' limits differed by 0.75 eV or more, the one with the lower value had reached the higher measured carrier density in 26 of 26 p-type pairs, mostly against three oxides, and 36 of 47 n-type ones, and in wide gaps the limits can be too hopeful by 0.7 eV or more."}, "notes": ["The limits are from vacancies of Ga, Si and O; interstitial Ga, Si and O; the antisites O on Ga, O on Si, Ga on O, Si on O, Si on Ga and Ga on Si. Of the sites of O, only three were calculated. Net charges are in brackets, with any spin. With its electrons paired, each is taken at its usual charges, or, if it has none, at growing charges of both signs, up to one that is too great for it, and beyond 4 only as far as its ions' full charges lead. Unpaired electrons are tried where one of those states has a level for them. A listed state needn't be the defect's stable one anywhere in the gap, and at a high charge may include carriers that the host traps beside it. The supercell has 78 atoms, and its images lie 9.6 Å apart. There, at one mean-value k-point, away from Γ, VASP relaxed 130 defect structures with PBEsol, and then, with r²SCAN, each defect's best at each charge that it held. A relaxation stops, often at its first step in the second functional, once it is predicted to gain under 4 meV more in the first or 8 meV in the second, and that gain is counted. One that runs out of steps may have up to 50 meV left. The size correction (after Kumagai and Oba) uses a static permittivity of 8.8 to 12.5 by axis.", "A limit is the Fermi level at which the first of these native defects costs nothing, and says nothing of whether a dopant dissolves or is shallow.", "The remaining notes are on the crystal's structure and ground state.", "The gap in r²SCAN is typically 20 to 30% too narrow, by our tests."], "caution": "Some of these results are doubtful; see the notes after them.", "values": {"host_band_gap_eV": 4.59, "p_type_limit_above_valence_band_eV": 1.96, "n_type_limit_below_conduction_band_eV": 1.46, "growth_for_these_limits": "the best for each doping"}, "structure": {"cell": {"a": 12.291, "b": 2.942, "c": 9.311, "beta": 126.2}, "sites": [["Ga", "4i", 0.2435, 0, 0.6434], ["Ga", "4i", 0.461, 0, 0.2774], ["Si", "2a", 0, 0, 0], ["O", "4i", 0.1156, 0, 0.7031], ["O", "4i", 0.1523, 0, 0.2066], ["O", "4i", 0.3544, 0, 0.5367], ["O", "4i", 0.4447, 0, 0.0681]], "relaxed_in": "r²SCAN", "starting_structure": "a calculated one from the Alexandria database"}, "ground_state": {"method": "r²SCAN", "program": "our DFT code", "energy_above_hull_meV_per_atom": 65, "magnetic_order": "none"}, "notes_on_the_results": {"notes": ["Aligned by the mean electrostatic potential, HSE06's valence-band top lies 0.88 eV below r²SCAN's, and its conduction-band bottom 0.33 eV above r²SCAN's, whose gap is 3.38 eV with the supercell's settings. The chemical potentials are bounded by the crystal's competing phases, calculated in our DFT code with r²SCAN at 0 K, and by O₂ at 1000 K and 1 bar, with free energies from CODATA and the NIST-JANAF tables. Any lower form of its own formula is ignored. These energies put the crystal 65 meV per atom above its competing phases of other formulas, so it is taken as level with them, which narrows the chemical potentials' range or fixes them. No growth is in equilibrium with so unstable a crystal. Its own atoms' chemical potentials are on average 0.07 eV higher than those that are used, and one element's may be many times that, which could shift a limit either way.", "p-type limit: 1.96 eV, counted from the valence-band top into the gap. With the Fermi level there, Si on Ga (+) costs nothing. This is with chemical potentials, counted from the elements at 0 K, of −3.57 eV for Ga, −6.86 eV for Si and −1.10 eV for O, in equilibrium with O₂ gas at 1000 K and 1 bar, solid Ga₂O₃ from the Materials Project and solid SiO₂ from the Materials Project.", "In that growth, with the Fermi level at the valence-band top, the formation energies, in the order in which the donors would pin it, are −1.96 eV for Si on Ga (+), −2.92 eV for interstitial Ga (3+), −4.18 eV for Ga on O (5+), −1.58 eV for the O vacancy (2+), −2.11 eV for interstitial Si (4+), −2.42 eV for Si on O (6+), −1.24 eV for Ga on O (4+, spin 1/2), −0.50 eV for Ga on O (3+), −0.18 eV for Si on O (5+, spin 1/2), 0.03 eV for Si on O (4+), 0.11 eV for interstitial Ga (2+, spin 1/2), 1.87 eV for interstitial Si (3+, spin 1/2), 3.25 eV for Si on O (3+, spin 1/2), 2.71 eV for Ga on O (2+, spin 1/2), 1.87 eV for the O vacancy (+, spin 1/2), 5.33 eV for Si on O (2+), 2.84 eV for interstitial Ga (+), 5.38 eV for O on Ga (+), 5.44 eV for Ga on O (+) and 6.74 eV for O on Si (+, spin 3/2). For a lower form of Ga on O (5+) and a lower form of Si on O (6+) there is only a rough estimate from PBEsol, by which each would pin the Fermi level later. Si on Ga (+) has 4 O at 1.64 to 1.67 Å, where Ga had 4 O at 1.81 to 1.87 Å.", "n-type limit: 1.46 eV, counted from the conduction-band bottom into the gap. With the Fermi level there, Ga on Si (−) costs nothing. This is with chemical potentials, counted from the elements at 0 K, of −0.18 eV for Ga, −2.35 eV for Si and −3.36 eV for O, in equilibrium with solid Ga₂O₃ from the Materials Project, solid SiO₂ from the Materials Project and solid GaO from our own calculations. The limit depends on how stable solid GaO really is, for which only a predicted structure was used.", "In that growth, with the Fermi level at the conduction-band bottom, the formation energies, in the order in which the acceptors would pin it, are −1.46 eV for Ga on Si (−), 0.14 eV for the Ga vacancy (3−), 0.63 eV for interstitial O (2−), 1.64 eV for the Si vacancy (4−), 5.32 eV for O on Si (6−), 5.57 eV for O on Si (5−, spin 1/2), 3.51 eV for the Si vacancy (3−, spin 1/2), 2.42 eV for the Ga vacancy (2−, spin 1/2), 5.44 eV for O on Si (4−), 4.85 eV for O on Ga (3−), 5.14 eV for Ga on O (3−), 4.54 eV for Ga on O (2−, spin 1/2), 7.20 eV for O on Si (3−, spin 1/2), 5.75 eV for O on Ga (2−, spin 1/2), 6.06 eV for Si on O (2−), 3.30 eV for interstitial O (−, spin 1/2), 4.22 eV for Ga on O (−), 9.43 eV for O on Si (2−), 6.57 eV for Si on O (−, spin 1/2), 9.58 eV for O on Ga (−) and 11.66 eV for O on Si (−, spin 1/2). Where a defect costs more at a greater charge, by these energies it never takes that charge with the Fermi level in the gap. For O on Ga (5−) there is only a rough estimate from PBEsol, by which it would pin the Fermi level later. Ga on Si (−) has 6 O at 1.84 to 2.08 Å, where Si had 6 O at 1.72 to 1.88 Å.", "HSE06 often falls short in a gap this wide. DD-RSH-CAM, a hybrid whose exact exchange follows the crystal's screening in r²SCAN, puts the band edges 6.3 eV apart, by our DFT code and without spin–orbit coupling. In oxides that is often 0.5 eV or more too wide. With its edges in place of HSE06's, the same defects would give a p-type limit of 3.27 eV and an n-type limit of 1.89 eV. In our tests on four oxides and nitrides, published n-type limits lay within about 0.2 eV of DD-RSH-CAM's, and three p-type ones between the two hybrids'.", "O on Ga (3+), O on Ga (2+) and O on Si (2+) are left out, since each doesn't hold that charge here, and takes electrons from the valence band or from distant atoms. Ga on Si (3−), Ga on Si (2−), Si on O (4−) and Si on O (3−) are left out, since each doesn't hold that charge here, and gives electrons to the conduction band or to distant atoms. Whether a defect holds a charge was tested only in PBEsol or r²SCAN, so a state that is left out might be held with the Fermi level between r²SCAN's band edge and HSE06's. A hole or an electron in a wide orbital that is made of a band's own states is taken to move with that band's edge from r²SCAN to HSE06. The formation energies above include that change, which is 0.33 eV for interstitial Si (3+, spin 1/2)."]}, "run_times": {"this_property": ["Our DFT code, r²SCAN single point (13 atoms, 81 k-points): 6 s on 4 vCPUs (AMD EPYC).", "Our DFT code, HSE06 single point with band energies (13 atoms, 48 k-points, bands at 1 k-point): 34 s on 16 vCPUs (AMD EPYC).", "Our DFT code, r²SCAN single point with band energies (13 atoms, 144 k-points, bands at 4 k-points): 9 s on 4 vCPUs (AMD EPYC).", "Our DFT code, r²SCAN DFPT Γ-point phonons, permittivity and Born charges with their ground state (13 atoms, 81 k-points, further k-points of its own for the field's response): 24 s on 16 vCPUs (AMD EPYC).", "pydefect, finite-size charge corrections, 173 runs: 2 to 5 s each on 4 vCPUs, summing to 7.0 min.", "Our DFT code, r²SCAN DFPT permittivity and Born charges with their ground state (13 atoms, 81 k-points, further k-points of its own for the field's response): 27 s on 16 vCPUs (AMD EPYC).", "Our DFT code, RPA@r²SCAN dielectric matrix at one q-point with its ground state (13 atoms, 3 k-points, 1,219 empty bands, 150 eV screening cutoff): 12 s on 16 vCPUs (AMD EPYC).", "Our DFT code, DD-RSH-CAM single point (13 atoms, 48 k-points): 36 s on 16 vCPUs (Intel Xeon).", "Our DFT code, DD-RSH-CAM's screened stand-in single point with band energies (13 atoms, 48 k-points, bands at 1 k-point): 39 s on 16 vCPUs (AMD EPYC).", "Its runs, timed or not, include those on the perfect crystal, and any on an element, but not those behind its hull of competing phases."]}}